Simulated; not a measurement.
{"formula": "BaAgScSe3", "space_group": "Pnma", "property": "electric field gradients and quadrupole couplings", "method": {"name": "r²SCAN+rVV10", "program": "dft", "known_error": "In our tests on 74 crystals, 83 quadrupole couplings of various elements lay typically 10% from the measured ones, and within 25% four times in five, though small ones can be far off."}, "notes": ["The gradients are for atoms at rest. Vzz is the tensor's principal value of largest size. A coupling is the size of eQVzz/h, for the isotope's tabulated quadrupole moment Q (Stone, IAEA, INDC(NDS)-0833, 2021). A site's number counts its element's sites in the structure's order.", "The remaining notes are on the crystal's structure and ground state.", "r²SCAN+rVV10 puts Cu's and Ag's filled d levels too high, so such a compound's gap is typically 0.6 to 1.1 eV too narrow, and can close."], "caution": "Some of these results are doubtful; see the notes after them.", "structure": {"cell": {"a": 14.058, "b": 4.133, "c": 10.495}, "sites": [["Ag", "4c", 0.0066, 0.25, 0.0916], ["Ba", "4c", 0.2677, 0.25, 0.548], ["Sc", "4c", 0.4834, 0.25, 0.8357], ["Se", "4c", 0.1096, 0.25, 0.862], ["Se", "4c", 0.1399, 0.25, 0.2662], ["Se", "4c", 0.4075, 0.25, 0.0696]], "relaxed_in": "r²SCAN+rVV10", "starting_structure": "a calculated one from the Open Quantum Materials Database"}, "values": {"sites": {"Ag": {"Vzz_1e21_V_per_m2": 1.79, "asymmetry": 0.0}, "Ba": {"Vzz_1e21_V_per_m2": -2.14, "asymmetry": 0.96, "isotope": "137Ba", "quadrupole_coupling_size_MHz": 12.2, "highest_NQR_line_MHz": 6.98}, "Sc": {"Vzz_1e21_V_per_m2": -1.8, "asymmetry": 0.55, "Vzz_axis": "towards a neighbouring Se", "isotope": "45Sc", "quadrupole_coupling_size_MHz": 9.58, "highest_NQR_line_MHz": 1.99}, "Se1": {"Vzz_1e21_V_per_m2": 13.7, "asymmetry": 0.35}, "Se2": {"Vzz_1e21_V_per_m2": 8.77, "asymmetry": 0.68}, "Se3": {"Vzz_1e21_V_per_m2": -3.97, "asymmetry": 0.7}}}, "ground_state": {"method": "r²SCAN+rVV10", "program": "dft", "energy_above_hull_meV_per_atom": 0, "magnetic_order": "none"}, "notes_on_the_results": {"notes": ["Where the asymmetry is near 1, Vzz's sign and axis say little."]}, "run_times": {"this_property": ["r²SCAN+rVV10 single point with electric field gradients (24 atoms, 72 k-points): 27 s on 16 vCPUs (AMD EPYC)."]}}